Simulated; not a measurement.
{"formula": "Co2As2O7", "space_group": "C2/m", "property": "lattice thermal conductivity", "of": {"temperature_K": 300}, "method": {"name": "harmonic phonons by finite displacements in r²SCAN+U", "program": "Our DFT code for the forces and phonopy 4.13 for the interpolation, with our own scripts for the force constants and sums", "known_error": "In our tests of r²SCAN, 11 of 136 crystals with a measured structure had an imaginary mode, and in 7 crystals whose lowest mode was at 20i to 73i cm⁻¹, VASP's lay within 9 cm⁻¹ of it."}, "notes": ["Those differ slightly, which adds to the error of any difference between the runs, and can by itself fail a check.", "Wavevectors q are in the reciprocal axes of the conventional cell. After ≡ comes the shortest equivalent one.", "The remaining notes are on the crystal's structure and ground state.", "A real form can lie above another if it is made at high pressure or temperature. DFT can also misrank two forms, as r²SCAN puts rutile above anatase, and hcp Co above bcc.", "In our tests on oxides, the gap in r²SCAN with a U missed measured ones by 0.5 eV on average, and was about as often too wide as too narrow.", "r²SCAN+U can choose the wrong magnetic order, or give one to a crystal that really has none."], "caution": "Some of these results are doubtful; see the notes after them.", "structure": {"cell": {"a": 6.603, "b": 8.509, "c": 4.791, "beta": 102.37}, "sites": [["Co", "4g", 0, 0.3079, 0], ["As", "4i", 0.235, 0, 0.4045], ["O", "2c", 0, 0, 0.5], ["O", "4i", 0.399, 0, 0.726], ["O", "8j", 0.2371, 0.1649, 0.2132]], "relaxed_in": "r²SCAN+U (U = 2.3 eV on Co)", "starting_structure": "a calculated one from the Materials Project"}, "values": {"conductivity_W_per_m_K": null}, "ground_state": {"method": "r²SCAN+U", "program": "our DFT code", "energy_above_hull_meV_per_atom": 22, "magnetic_order": "antiferromagnetic"}, "notes_on_the_results": {"notes": ["No conductivity was calculated, since the Boltzmann equation needs every phonon to be real.", "There are imaginary modes at 6 of the 6 wavevectors that were calculated. The lowest calculated mode is 475i cm⁻¹ at the zone-boundary point q = (1, 0, 0) ≡ (0, 1, 0). It has 52% of its kinetic energy on O and 46% on Co. O moves furthest. So the crystal, as calculated, would distort at 0 K. But the noise in the force constants is put at 2.37 eV/Å², far above the usual. With a Hubbard U that can mean that the slightest shifts rearrange the electrons, so that the forces aren't proportional to them. The size of that frequency then means little.", "With a Hubbard U, so large an imaginary mode, beside unusually noisy force constants, may mean that the electrons' calculated state is itself unstable, or nearly so, to an order of charges or orbitals that its cell or symmetry leaves out. It then doesn't show that the real crystal distorts. So none of its frequencies counts as a value.", "The remaining notes are on the crystal's structure and ground state.", "Another structure of this formula, a measured one (COD 2104872) in space group P-1, lies 8 meV per atom below the crystal."]}, "run_times": {"this_property": ["Our DFT code, r²SCAN+U single point, 85 runs (spin-polarised): from 19 s (22 atoms, 64 k-points) to 8.7 min (44 atoms, 32 k-points) on 16 vCPUs (AMD EPYC), summing to 5.1 h.", "Our DFT code, r²SCAN+U single point, 5 runs (spin-polarised): from 5.7 min (22 atoms, 64 k-points) to 20 min (44 atoms, 32 k-points) on 16 vCPUs (AMD EPYC), summing to 60 min.", "Our DFT code, PBEsol+U single point, 4 runs (22 atoms, spin-polarised): from 10 s (24 k-points, light settings) to 21 s (45 k-points) on 4 vCPUs (AMD EPYC), summing to 58 s.", "Our DFT code, PBEsol+U single point (22 atoms, 144 k-points, spin-polarised): 14 s on 16 vCPUs (AMD EPYC).", "Our DFT code, PBEsol+U search for the lowest filling of the orbitals, 2 runs (22 atoms, 12 k-points, spin-polarised, light settings): 7 to 42 s each on 4 vCPUs (AMD EPYC).", "Our DFT code, PBEsol+U relaxation (22 atoms, 45 k-points, spin-polarised, 7 steps): 15 s on 16 vCPUs (AMD EPYC).", "Our DFT code, PBEsol+U single point with band energies, 2 runs (22 atoms, 144 k-points, spin-polarised): 27 s (bands at 28 k-points) and 33 s (bands at 90 k-points) on 16 vCPUs (AMD EPYC).", "Our DFT code, PBEsol+U DFPT permittivity and Born charges with their ground state (22 atoms, 75 k-points, 144-point k-mesh for the field's response in a reduced basis, spin-polarised): 5.8 min on 16 vCPUs (AMD EPYC).", "phonopy, phonon spectrum and thermal properties from given force constants (11 atoms): 4 s on 4 vCPUs (AMD EPYC).", "phonopy, phonon density of states from given force constants (11 atoms): 3 s on 4 vCPUs (AMD EPYC).", "Together these used 100 vCPU-hours."]}}